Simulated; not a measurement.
{"formula": "WO3", "space_group": "P-1", "property": "point defect", "of": {"defect": "interstitial Li"}, "method": {"name": "HSE06 supercell at one k-point, with the atoms held where r²SCAN left them after a search in PBEsol, and corrected for its size", "program": "VASP 6.6.1, with our DFT code for the band gap and the permittivities, and pydefect 0.10.1 for the correction", "known_error": "This sort of defect wasn't checked systematically, but donors' levels deeper than 0.1 eV were 0.3 eV from measured ones on average, and anion vacancies' 0.5 eV."}, "notes": ["Charges from +1 to −1 were calculated, in a supercell of 64 atoms whose images lie 10.5 Å apart. There, at one mean-value k-point, away from Γ, VASP relaxed nine defect structures with PBEsol, and then, with r²SCAN, the best at each charge that the defect held. A relaxation stops, often at its first step in the second functional, once it is predicted to gain under 4 meV more in the first or 8 meV in the second, and that gain is counted. One that runs out of steps may have up to 50 meV left. The size correction (after Kumagai and Oba) uses a static permittivity of 11 to 79 by axis.", "Only its likeliest places were calculated, so a lower one may have been missed. Only the nearest neighbours are listed, so longer bonds may be left out.", "A shallow level's depth isn't the hybrid's own, since the model takes its mass and permittivity from the study in r²SCAN. In such a compound of W, HSE06's gap may be too wide as well as too narrow, and the levels' depths err with it.", "The remaining notes are on the crystal's structure and ground state.", "The gap in r²SCAN is typically 20 to 30% too narrow, by our tests."], "caution": "Some of these results are doubtful; see the notes after them.", "values": {"host_band_gap_eV": 2.97, "stable_charges": [1, 0], "transition_levels": [{"charges": "+1/0", "above_valence_band_eV": 2.97, "below_conduction_band_eV": 0.0, "kind": "shallow donor"}]}, "structure": {"cell": {"a": 7.361, "b": 7.525, "c": 7.734, "alpha": 89.02, "beta": 89.31, "gamma": 89.33}, "sites": [["W", "2i", 0.2429, 0.022, 0.284], ["W", "2i", 0.2488, 0.5244, 0.2167], ["W", "2i", 0.2514, 0.5292, 0.7192], ["W", "2i", 0.257, 0.0267, 0.7815], ["O", "2i", -0.0001, 0.9667, 0.2828], ["O", "2i", 0.0019, 0.4663, 0.7805], ["O", "2i", 0.2178, 0.5351, 0.4947], ["O", "2i", 0.2154, 0.0342, 1.0052], ["O", "2i", 0.2169, 0.2586, 0.276], ["O", "2i", 0.214, 0.7588, 0.7693], ["O", "2i", 0.2855, 0.7589, 0.2246], ["O", "2i", 0.2835, 0.2585, 0.731], ["O", "2i", 0.2823, 0.488, 0.9947], ["O", "2i", 0.2843, 0.9871, 0.5054], ["O", "2i", 0.4979, 0.4655, 0.282], ["O", "2i", 0.4996, 0.0331, 0.2153]], "relaxed_in": "r²SCAN", "starting_structure": "a measured one from the Crystallography Open Database"}, "ground_state": {"method": "r²SCAN", "program": "our DFT code", "energy_above_hull_meV_per_atom": 0, "magnetic_order": "none"}, "notes_on_the_results": {"notes": ["VASP then ran HSE06 on two of the defect's structures and on the perfect cell, with the atoms held. Those are the states that were stable in r²SCAN or might become so, and the hybrid hasn't tested any other charge. The valence-band top is the perfect cell's highest level, moved by r²SCAN's step from its k-point to the true top, and the gap of 3.0 eV is HSE06's by our DFT code. These values leave out spin–orbit coupling, which narrows the ground state's gap by 0.05 eV.", "As the Fermi level rises through the gap, the defect's charge goes from +1 to 0. (+1/0) is shallow: no deeper state of its electron was found, and a hydrogen-like model with a calculated band mass of 0.52 free-electron masses binds it by under 0.01 eV. No negative state was found to be stable in the gap.", "Counting from the valence-band top, the study from r²SCAN's energies, in the same gap, has (+1/0) shallow, under 0.01 eV from the conduction-band bottom by a hydrogen-like model.", "At a charge of +1, it has 6 O at 2.13 to 2.57 Å.", "In HSE06 some of the charge is in a band at a charge of 0, so that state is left out.", "These further numbers aren't settled. A state at a charge of 0 isn't counted, since some of the charge is in a band. If it is counted, then by HSE06's own states, at +1 and 0, (+1/0) lies 0.05 eV inside the conduction band. The energy of so spread an electron depends on the cell. At its one k-point, the perfect crystal's lowest empty level lies 0.30 eV above the conduction-band bottom, and the electron gains up to 0.15 eV by exchange with itself."]}, "run_times": {"this_property": ["Our DFT code, r²SCAN single point (32 atoms, 3×3×3 k-mesh): 17 s on 4 vCPUs (Intel Xeon 6975P-C).", "Our DFT code, HSE06 single point (32 atoms, 3×3×3 k-mesh): 2.1 min on 32 vCPUs (AMD EPYC).", "Our DFT code, r²SCAN single point with band energies (32 atoms, 48 k-points, bands at 4 k-points): 31 s on 16 vCPUs (Intel Xeon).", "Our DFT code, r²SCAN DFPT Γ-point phonons, permittivity and Born charges with their ground state (32 atoms, 36 k-points, further k-points of its own for the field's response): 4.0 min on 16 vCPUs (AMD EPYC).", "pydefect, finite-size charge corrections, 12 runs: 2 to 3 s each on 4 vCPUs (AMD EPYC), summing to 25 s.", "Its runs, timed or not, include those on the perfect crystal, and the semilocal search for the defect's structures."]}}